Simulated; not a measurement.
{"formula": "Ba2Sr2Au", "space_group": "P4/mmm", "property": "Mössbauer parameters", "of": {"nucleus": "197Au"}, "method": {"name": "r²SCAN", "program": "dft", "known_error": "Those of linear gold(I) were 11 to 38% too small, and those of square-planar gold(III) up to 1.9 mm/s off, most of all where the measured one is near zero."}, "notes": ["Spin–orbit coupling is left out, which can move the gradients at and beside Au. In our tests it moved some heavy elements' by next to nothing, and Bi's in Bi₂Se₃ by over half.", "The line was fitted to shifts from −1.47 to +2.45 mm/s, so one outside that range may be further off."], "values": {"sites": {"Au": {"isomer_shift_mm_per_s": null, "quadrupole_splitting_mm_per_s": 0.96, "Vzz_1e21_V_per_m2": 9.0, "asymmetry": 0, "Vzz_axis": "along c (towards a neighbouring Ba)"}}}, "structure": {"cell": {"a": 6.298, "c": 6.476}, "sites": [["Ba", "1a", 0, 0, 0], ["Ba", "1c", 0.5, 0.5, 0], ["Sr", "2e", 0, 0.5, 0.5], ["Au", "1b", 0, 0, 0.5]], "relaxed_in": "r²SCAN", "starting_structure": "a calculated one from the Alexandria database"}, "ground_state": {"method": "r²SCAN", "program": "dft", "energy_above_hull_meV_per_atom": null, "magnetic_order": null}, "notes_on_the_results": {"notes": ["The parameters are for atoms at rest. Velocities are for the γ ray of 77.3 keV. The splitting has the sign of eQVzz, for the ground level's tabulated quadrupole moment Q of +547 mb (Stone, IAEA, INDC(NDS)-0833, 2021).", "At Au the isomer shift comes out as +8.58 mm/s.", "By Löwdin's projections in the DFT code, Au's d orbitals hold 9.68 electrons, and dxy + dx²−y² − (dxz + dyz)/2 − dz² is 0.00, with z along the axis of Vzz. These counts move charge from anions to cations, so they compare only between sites with like neighbours, and to about 0.03 electron. A positive imbalance makes Vzz more positive, but uneven p orbitals, which aren't counted, often outweigh it.", "The isomer shift is against a source in Pt, from the density at the nucleus by a straight line that is fitted to the measured shifts of 12 sites. It misses those by nearly a fifth of their range, so the shift isn't given as a value.", "The remaining notes are on the crystal's structure and ground state.", "We don't give the energy above the hull, which is in doubt."]}, "run_times": {"this_property": ["r²SCAN single point with electric field gradients (5 atoms, 1,458 k-points): 53 s on 4 vCPUs (Intel Xeon).", "r²SCAN single point with electric field gradients on a coarser k-mesh as a check (5 atoms, 686 k-points): 19 s on 4 vCPUs (Intel Xeon).", "r²SCAN single point (5 atoms, 320 k-points): 11 s on 4 vCPUs (AMD EPYC).", "Together these used 5.5 vCPU-minutes."]}}